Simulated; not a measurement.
{"material": "amorphous Ta₀.₉Ga₀.₁O₂.₄ on 4H-SiC", "family": "amorphous insulators on GaN and silicon carbide", "design": {"channel": "4H-SiC", "host": "Ta", "guest": "Ga", "share": 0.1, "nitrogen": 0}, "what": "one cell of amorphous Ta₀.₉Ga₀.₁O₂.₄", "formula": "Ga3Ta27O72", "method": "Quenched from the melt with the learned potential PET-MAD, which also gave the vibrations, and relaxed with its cell in r²SCAN (our DFT code). The gap with vibrations is from one snapshot, so its difference from the gap at rest is noisy. A gap is at Γ. It passes over one filled level for every 20 anions, and up to as many empty ones that are spread over fewer than ten atoms. The optical permittivity is from r²SCAN in VASP.", "check_against_measurements": {"summary": "Barriers for holes were compared with 18 photoemission values from three groups, mostly of simple oxides on GaN. A change of insulator within one group's values was 0.63 eV off, against 1.03 eV for predicting no change, but among the metal oxides alone it was hardly better than predicting no change. Barriers for electrons failed the same check (1.6 eV off, no better than no change), and oxynitrides, the interface's own dipole and the other properties are unchecked.", "properties": {"barrier for holes": {"bar": "missed, with an error in a change of 0.63 eV, where 0.5 was allowed and predicting no change gives 1.03", "least_change_taken_as_resolved": "0.65 eV"}}, "failed": {"barrier for electrons": "an error in a change of 1.63 eV, against a bar of 0.50 and 1.60 for predicting no change"}}, "known_limit": "Against 12 measured cases on GaN and SiC, ten of this method's conduction edges were within about 0.8 eV, as often high as low. MgO's was about 3 eV too low, and that of an oxide of Al and Ti 1.5 eV too high. So a change in the barrier for electrons between insulators was no better than predicting none.", "caveats": ["By our own rule, a cell is partly crystallised if its cations' strongest Bragg peak is over half a perfect crystal's. Glassy ones have 0.15 to 0.4 of it, and some lie between.", "The hybrid's gaps of these glasses can miss those of real films by about 2 eV either way. Silica's is 9.9 eV against a measured 8.9 (Afanas'ev and Stesmans, 2000), and MgO's barriers on GaN are 2.3 eV for holes and 0.1 for electrons, against a measured 1.2 and 2.8 (Supardan and colleagues, 2019)."], "quench_ps": 13.8, "partly_crystallised": false, "density_g_cm3": 6.329, "optical_permittivity_zz": 3.725, "gap_ev": {"r2scan": 4.005, "hse06": 5.077, "dielectric_dependent_pbe0": 6.018, "dielectric_dependent_pbe0_with_vibrations": 5.68}, "cations": {"Ga": {"anions_around": 4.0, "median_bond_angstrom": 1.819}, "Ta": {"anions_around": 5.593, "median_bond_angstrom": 1.948}}, "largest_force_left_ev_angstrom": 0.073, "structure_from_learned_potential": {"lattice_angstrom": [[11.746, 0.0, 0.0], [0.0, 11.746, 0.0], [0.0, 0.0, 11.746]], "sites_fractional": [["O", 0.2262, 0.0938, 0.4635], ["Ta", 0.4593, 0.3669, 0.5859], ["Ta", 0.5222, 0.3168, 0.3258], ["O", 0.1719, 0.8653, 0.4563], ["Ta", 0.3574, 0.7001, 0.2217], ["O", 0.3197, 0.1876, 0.8977], ["O", 0.534, 0.2465, 0.4895], ["Ta", 0.8179, 0.2169, 0.154], ["O", 0.914, 0.2596, 0.2712], ["O", 0.0632, 0.9841, 0.6212], ["Ta", 0.8256, 0.7136, 0.0309], ["O", 0.1427, 0.6697, 0.7894], ["O", 0.8738, 0.6879, 0.1748], ["O", 0.5508, 0.479, 0.8595], ["O", 0.8853, 0.8796, 0.0423], ["Ta", 0.2607, 0.5372, 0.4459], ["O", 0.7301, 0.3401, 0.1019], ["O", 0.4321, 0.7734, 0.3453], ["Ta", 0.4516, 0.7849, 0.5115], ["O", 0.3744, 0.9164, 0.5466], ["O", 0.6059, 0.4389, 0.4005], ["Ta", 0.6081, 0.2927, 0.7929], ["O", 0.4726, 0.7596, 0.1233], ["O", 0.2035, 0.9853, 0.2118], ["O", 0.5094, 0.5148, 0.6239], ["O", 0.6853, 0.6523, 0.7508], ["O", 0.9144, 0.6676, 0.3997], ["O", 0.8129, 0.5304, 0.5672], ["O", 0.3888, 0.2064, 0.3291], ["O", 0.9198, 0.0948, 0.8063], ["Ta", 0.9773, 0.1122, 0.6521], ["O", 0.5428, 0.2753, 0.9536], ["Ta", 0.2014, 0.5108, 0.732], ["O", 0.2175, 0.7655, 0.2235], ["O", 0.9624, 0.4501, 0.424], ["O", 0.6829, 0.7902, 0.0143], ["O", 0.7327, 0.0372, 0.3998], ["Ta", 0.0043, 0.7416, 0.7854], ["O", 0.0009, 0.8905, 0.843], ["Ta", 0.9366, 0.013, 0.9417], ["O", 0.1693, 0.3876, 0.4325], ["O", 0.4768, 0.7429, 0.6667], ["O", 0.3118, 0.6248, 0.0694], ["O", 0.8432, 0.8646, 0.4628], ["O", 0.9263, 0.6762, 0.907], ["Ta", 0.8722, 0.7972, 0.32], ["Ta", 0.2227, 0.9764, 0.5606], ["O", 0.2928, 0.4761, 0.6068], ["O", 0.3307, 0.4041, 0.9967], ["Ta", 0.4014, 0.2696, 0.0282], ["Ta", 0.9604, 0.5793, 0.5312], ["O", 0.5457, 0.922, 0.8575], ["Ta", 0.4032, 0.5528, 0.9689], ["O", 0.7966, 0.2919, 0.4786], ["O", 0.6102, 0.8233, 0.4995], ["Ta", 0.7194, 0.9323, 0.5455], ["O", 0.0957, 0.0351, 0.9964], ["O", 0.9524, 0.7151, 0.6397], ["Ta", 0.2666, 0.2477, 0.4169], ["O", 0.7583, 0.5652, 0.0063], ["O", 0.3372, 0.5612, 0.8196], ["O", 0.0152, 0.2187, 0.5288], ["O", 0.5328, 0.513, 0.0677], ["O", 0.7442, 0.0806, 0.1745], ["Ta", 0.7143, 0.9394, 0.1002], ["Ta", 0.238, 0.024, 0.0683], ["O", 0.4424, 0.2983, 0.7358], ["O", 0.7409, 0.8561, 0.2352], ["Ga", 0.7187, 0.4238, 0.5125], ["O", 0.485, 0.6963, 0.905], ["Ta", 0.6919, 0.1657, 0.4758], ["Ta", 0.2634, 0.2108, 0.7463], ["O", 0.9958, 0.8784, 0.2748], ["Ga", 0.674, 0.9941, 0.8091], ["Ta", 0.0126, 0.3048, 0.3975], ["Ta", 0.6603, 0.4451, 0.9936], ["O", 0.3085, 0.2592, 0.5843], ["O", 0.2769, 0.0561, 0.6993], ["O", 0.3365, 0.9158, 0.9991], ["O", 0.617, 0.0577, 0.5763], ["Ta", 0.4868, 0.8458, 0.984], ["O", 0.2048, 0.3704, 0.7955], ["O", 0.1361, 0.2271, 0.3179], ["Ta", 0.5415, 0.6207, 0.7506], ["O", 0.4758, 0.3197, 0.1683], ["O", 0.9103, 0.157, 0.042], ["O", 0.6488, 0.1455, 0.7825], ["O", 0.8332, 0.095, 0.5831], ["Ga", 0.146, 0.8729, 0.3065], ["O", 0.56, 0.9627, 0.0819], ["O", 0.6345, 0.3489, 0.6402], ["O", 0.6511, 0.2265, 0.3122], ["O", 0.7482, 0.9105, 0.7017], ["O", 0.0576, 0.5091, 0.6523], ["O", 0.3246, 0.5596, 0.2968], ["O", 0.7322, 0.361, 0.8685], ["O", 0.3857, 0.3917, 0.4307], ["O", 0.1239, 0.6077, 0.4609], ["O", 0.7617, 0.0098, 0.9446], ["O", 0.3185, 0.1532, 0.1101], ["O", 0.3483, 0.6585, 0.5055], ["O", 0.106, 0.1921, 0.7286]]}, "structure_after_r2scan": {"lattice_angstrom": [[11.094, 0.301, -0.046], [0.301, 12.346, -0.557], [-0.046, -0.557, 11.999]], "sites_fractional": [["O", 0.2723, 0.0915, 0.4641], ["Ta", 0.4653, 0.3646, 0.5908], ["Ta", 0.5364, 0.3188, 0.3062], ["O", 0.1868, 0.8973, 0.4396], ["Ta", 0.3706, 0.6959, 0.2346], ["O", 0.3044, 0.2143, 0.8921], ["O", 0.5819, 0.2963, 0.4724], ["Ta", 0.8131, 0.2095, 0.149], ["O", 0.9306, 0.2524, 0.249], ["O", 0.072, 0.0151, 0.6172], ["Ta", 0.8372, 0.7036, 0.0193], ["O", 0.158, 0.6962, 0.7612], ["O", 0.8813, 0.6841, 0.1649], ["O", 0.5552, 0.4757, 0.868], ["O", 0.8873, 0.86, 0.0416], ["Ta", 0.2652, 0.5245, 0.4409], ["O", 0.758, 0.3436, 0.0906], ["O", 0.4454, 0.7436, 0.3723], ["Ta", 0.4405, 0.7681, 0.5374], ["O", 0.3356, 0.8739, 0.6081], ["O", 0.6382, 0.4392, 0.334], ["Ta", 0.5775, 0.2652, 0.8173], ["O", 0.4781, 0.7613, 0.1403], ["O", 0.1763, 0.9943, 0.2013], ["O", 0.5341, 0.4905, 0.647], ["O", 0.7132, 0.6341, 0.7852], ["O", 0.8928, 0.6652, 0.3962], ["O", 0.7924, 0.5291, 0.5422], ["O", 0.4207, 0.2026, 0.3354], ["O", 0.9135, 0.0833, 0.7914], ["Ta", 0.9681, 0.1477, 0.6547], ["O", 0.5257, 0.275, 0.9771], ["Ta", 0.1949, 0.5257, 0.7269], ["O", 0.2343, 0.7788, 0.2316], ["O", 0.943, 0.441, 0.4031], ["O", 0.6825, 0.7753, 0.013], ["O", 0.8375, 0.0763, 0.5514], ["Ta", 0.9954, 0.7253, 0.7642], ["O", 0.9716, 0.871, 0.8231], ["Ta", 0.9257, 0.0078, 0.9142], ["O", 0.1704, 0.3743, 0.4267], ["O", 0.5135, 0.7076, 0.6616], ["O", 0.3231, 0.6194, 0.0846], ["O", 0.8071, 0.8712, 0.4415], ["O", 0.9462, 0.6684, 0.8976], ["Ta", 0.8632, 0.7841, 0.3093], ["Ta", 0.2286, 0.9915, 0.5641], ["O", 0.294, 0.48, 0.608], ["O", 0.3131, 0.4128, 0.9977], ["Ta", 0.3724, 0.2794, 0.0388], ["Ta", 0.9416, 0.5923, 0.526], ["O", 0.5324, 0.8842, 0.8623], ["Ta", 0.4042, 0.5392, 0.9737], ["O", 0.8128, 0.2805, 0.4386], ["O", 0.5717, 0.8638, 0.5197], ["Ta", 0.7038, 0.9524, 0.5437], ["O", 0.0928, 0.0153, 0.972], ["O", 0.9206, 0.7272, 0.6202], ["Ta", 0.2825, 0.2325, 0.417], ["O", 0.7778, 0.5538, 0.9978], ["O", 0.3193, 0.5575, 0.8354], ["O", 0.0271, 0.2194, 0.5203], ["O", 0.5426, 0.5007, 0.074], ["O", 0.7806, 0.0603, 0.1775], ["Ta", 0.7328, 0.9308, 0.105], ["Ta", 0.2282, 0.0174, 0.0643], ["O", 0.4224, 0.3221, 0.7529], ["O", 0.7297, 0.8511, 0.2309], ["Ga", 0.7713, 0.4304, 0.4217], ["O", 0.486, 0.6789, 0.915], ["Ta", 0.7252, 0.2086, 0.5446], ["Ta", 0.2617, 0.2378, 0.746], ["O", 0.9896, 0.8631, 0.2827], ["Ga", 0.641, 0.9753, 0.8218], ["Ta", 0.0156, 0.294, 0.3921], ["Ta", 0.6799, 0.4396, 0.9943], ["O", 0.3191, 0.2703, 0.5802], ["O", 0.2952, 0.0938, 0.6851], ["O", 0.3349, 0.9027, 0.0125], ["O", 0.6209, 0.0848, 0.5128], ["Ta", 0.4963, 0.8285, 0.9997], ["O", 0.1802, 0.3911, 0.7735], ["O", 0.1468, 0.2044, 0.3197], ["Ta", 0.5618, 0.6082, 0.7701], ["O", 0.4269, 0.338, 0.1835], ["O", 0.8945, 0.1416, 0.0224], ["O", 0.5914, 0.1175, 0.8055], ["O", 0.8349, 0.2544, 0.6621], ["Ga", 0.146, 0.8935, 0.2973], ["O", 0.5659, 0.9545, 0.0802], ["O", 0.6079, 0.2771, 0.6582], ["O", 0.6531, 0.2302, 0.2323], ["O", 0.7247, 0.9353, 0.6938], ["O", 0.0253, 0.5516, 0.6734], ["O", 0.3143, 0.564, 0.3018], ["O", 0.7192, 0.3263, 0.8705], ["O", 0.398, 0.3977, 0.4351], ["O", 0.1088, 0.5835, 0.4678], ["O", 0.7541, 0.986, 0.9382], ["O", 0.3005, 0.1512, 0.09], ["O", 0.3387, 0.6457, 0.5147], ["O", 0.0926, 0.2106, 0.7401]]}, "run_times": ["r²SCAN and HSE06 on the channel's crystal in our DFT code (8 atoms): 8 s on 16 vCPUs (Intel Xeon).", "melt, quench and vibrations of the glass with PET-MAD, 6 runs (102 atoms): 1,835 to 2,426 s each on 4 vCPUs (AMD EPYC).", "r²SCAN relaxation of the glass in our DFT code, 6 runs (102 atoms): 229 to 603 s each on 16 vCPUs (AMD EPYC).", "levels of the glass in our DFT code, once with HSE06 and twice with dielectric-dependent PBE0, 6 runs (102 atoms): 253 to 460 s each on 16 vCPUs (AMD EPYC, Intel Xeon).", "melt and quench of the insulator on the channel with PET-MAD, 10 runs (275 atoms): 1,042 to 1,812 s each on 16 vCPUs (AMD EPYC).", "r²SCAN relaxation of the stack in our DFT code, 10 runs (371 atoms): 186 to 407 s each on 16 vCPUs (AMD EPYC, Intel Xeon)."]}